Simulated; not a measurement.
{"formula": "La3RhSi3", "space_group": "C2/m", "property": "orbital make-up of the electronic states", "method": {"name": "r²SCAN, with Löwdin's projections of the states", "program": "our DFT code", "known_error": "In our tests on 61 crystals, our DFT code and VASP agreed within 0.05 eV on a centre and 1 point on a share nine times in ten, but another choice of orbitals often changes a share by 10 to 60% of itself, and typically moves a centre by 0.1 eV, or by 0.3 for an early metal's d and 0.7 for a metal's p."}, "notes": ["Our DFT code projects the states on free atoms' orbitals, made orthogonal by Löwdin's method, and our own script averages over energy, so counts and shares are approximate.", "A shell's centre is the mean energy of the middle 80% of its filled states, over all its element's atoms, and its marks are the means around their 10% and 90% points. Its count includes its share of the bonds, so a formally empty shell has one too.", "Energies are from the Fermi level, and states are counted down to −12 eV, or −17 for La 5d and Si 3p. A shell may have gaps between its marks, so its centre is a mean and needn't be a level. Weight in a distant band can pull a mark far out, and the centre too.", "Densities of states are of both spins, and are converged to about 5%, except beside narrow peaks and in dips. Those at the Fermi level are averaged over about 0.1 eV, so beside a steep edge they take in its tail.", "The rest of the states lies in shells that aren't named, such as most elements' outer s, or in no orbital, as between the atoms. Most metals' empty p shells aren't projected on, so their neighbours' counts and shares take in part of that weight.", "The d shell of La is wide enough to take in part of the neighbours' states, so its weight in the filled states and at the Fermi level can be too high.", "The f shell of La is empty in the free atom, so its count is mixed in from other states, and its weight in the filled states and at the Fermi level depends much on the projection."], "caution": "The crystal's structure or ground state is in some doubt; see the notes after the results.", "values": {"filled_shells": {"La 5d": {"electrons_per_atom": 2.2, "centre_eV": -2.05, "lower_mark_eV": -6.5, "upper_mark_eV": -0.3}, "La 4f": {"electrons_per_atom": 0.2, "centre_eV": -1.62, "lower_mark_eV": -4.7, "upper_mark_eV": -0.2}, "Rh 4d": {"electrons_per_atom": 8.3, "centre_eV": -2.78, "lower_mark_eV": -4.5, "upper_mark_eV": -1.2}, "Si 3p": {"electrons_per_atom": 2.8, "centre_eV": -2.61, "lower_mark_eV": -5.5, "upper_mark_eV": -0.7}}, "states_at_the_fermi_level_per_eV_per_atom": 0.68, "mean_states_per_eV_per_atom_in_ranges_from_the_fermi_level": {"−1.5 to 0 eV": 0.65, "−0.3 to 0 eV": 0.64, "0 to 0.3 eV": 0.63, "0 to 1.5 eV": 0.69}, "shares_at_the_fermi_level_percent": {"La 5d": 50, "Si 3p": 23, "Rh 4d": 12, "La 4f": 5, "the rest": 10}, "states_at_the_fermi_level_per_eV_per_atom_of_its_element": {"La 5d": 0.8, "La 4f": 0.082, "Rh 4d": 0.56, "Si 3p": 0.37}}, "structure": {"cell": {"a": 11.452, "b": 4.355, "c": 14.138, "beta": 108.87}, "sites": [["La", "4i", 0.0241, 0, 0.3881], ["La", "4i", 0.1111, 0, 0.9219], ["La", "4i", 0.2429, 0, 0.2276], ["Rh", "4i", 0.2621, 0, 0.6145], ["Si", "4i", 0.3168, 0, 0.459], ["Si", "4i", 0.4081, 0, 0.9256], ["Si", "4i", 0.4547, 0, 0.7666]], "relaxed_in": "r²SCAN", "starting_structure": "a calculated one from the Alexandria database"}, "ground_state": {"method": "r²SCAN", "program": "our DFT code", "energy_above_hull_meV_per_atom": 55, "magnetic_order": "antiferromagnetic", "kind_of_order_is_decided_in_this_method": false}, "notes_on_the_results": {"notes": ["Within 1.5 eV of the Fermi level the density of states, per eV and atom and averaged over about 0.1 eV, is highest (1.00) at the upper end of that range. Within 1.5 eV of the Fermi level it is lowest (0.50) at −0.60 eV.", "The remaining notes are on the crystal's structure and ground state.", "Another structure of this formula, one built by analogy in space group C2/m too but with its atoms arranged differently, lies 8 meV per atom below the crystal.", "The magnetic order is undecided, since the lowest states are too close to rank with confidence. DFT often gives a metal weak moments that the real one lacks, so this one's may not be real."]}, "run_times": {"this_property": ["Our DFT code, r²SCAN single point with density of states, 2 runs (28 atoms, 192 k-points, 1,350-point k-mesh for the density of states, spin-polarised): 16 to 23 min each on 16 vCPUs (Intel Xeon)."]}}